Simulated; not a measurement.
{"layers_of": "SiH", "formula": "SiH", "series": "Only the coverage changes.", "face": "Rh(100)", "about": "Part of a network of reactions for the thermal atomic layer deposition of Rh on itself. The slab was cut from the crystal at rev-vdW-DF2's lattice (a = 3.811 Å), and is 7.6 Å thick, with its lowest 60% of atoms held. In rev-vdW-DF2 its surface energy is 14% above that of the lowest face that was tried, (111). In rev-vdW-DF2's tests of this slab with Cl, CO and an adatom, a finer k-mesh than the energies' moved an energy of adsorption by up to 0.01 eV (0.6%), a wider cell (where the site was the same) by 0.007 eV (0.4%), and more held layers by 0.02 eV (1.1%), where the percentages are of those energies' mean size.", "method": "Plane-wave PAW DFT in our DFT code. rev-vdW-DF2 made the structures and vibrations, from starts that learned potentials proposed, and r²SCAN+rVV10, optB88-vdW and RPBE are single points on those structures. optB88-vdW is close kin to rev-vdW-DF2, so their agreement shows little. RPBE has no dispersion, so it binds large fragments too weakly, to the slab and to each other. A star marks what is adsorbed. Energies are electronic, with no zero-point energy unless they say so. PET-MAD ran with D3 dispersion. The slab is Rh80, with its lowest 48 atoms held, in a cell of 1.16 nm² by 25 Å, with a dipole correction. Its k-mesh is 2×2 shifted for structures and 3×3 for energies, which are extrapolated from a Gaussian smearing of 0.2 eV. Each energy had a search for lower electronic states. rev-vdW-DF2's also tested for a magnet, and the other methods have spin only where it found one. Each layer is the lowest that was found with every copy whole and touching the slab, and with no atom of the slab over about 1.8 Å from its site. It has to repeat with the cell, so an order that doesn't fit is missed. Copies may not come within bonding distance, of about 1.25 single bonds, except by metal, Si or B atoms, or as bare P. Nothing here tests a layer against breaking up, or against a compound of the film.", "known_errors": ["Against 9 binding energies of H, O and small molecules on Ru, Rh and Ir, derived from measurements, the mean absolute error was 0.33 eV (29% of the mean size) in rev-vdW-DF2, 0.49 (43%) in r²SCAN+rVV10, 0.33 (29%) in optB88-vdW and 0.29 (25%) in RPBE. In rev-vdW-DF2, all of them were too strong. RPBE's error is mostly that of NH₃ and two alkanes, which it binds too weakly or not at all. In rev-vdW-DF2, 7 differences between them of over 0.2 eV (0.61 on average) were 25% off, and 100% had the right sign. So rev-vdW-DF2 missed our pass mark (0.2 eV and 25%, with differences under 50% off and 85% right in sign). Trends between faces are barely tested. No measured case had a halogen, a precursor or a large ligand, or was on Mo or a compound.", "Against the 7 densest layers seen in vacuum on Ru and Rh, the mean absolute error was 0.10 of a layer (17% of the mean size) in rev-vdW-DF2, 0.14 (23%) in r²SCAN+rVV10, 0.10 (17%) in optB88-vdW and 0.08 (14%) in RPBE. Ours end where one more molecule binds by under 30 kT, partly at assumed temperatures, and Cl's and Br's were 56% and 31% too dense in rev-vdW-DF2, though slow sticking may limit the measured ones. Against 2 measured falls of binding with coverage on Ru, the mean absolute error was 0.18 eV (41% of the mean size) in rev-vdW-DF2, 0.15 (34%) in r²SCAN+rVV10, 0.18 (40%) in optB88-vdW and 0.07 (16%) in RPBE. So rev-vdW-DF2 met our pass mark (20% in the layers, and 0.2 eV and 50% in the falls). No measured case was of a large ligand, or on Mo or a compound.", "For 42 random fragments and faces, a search twice as long from another seed differed by 0.010 eV a copy on average over 216 counts (4% of their mean change with coverage), and 0.24 at worst, where no atom of the slab had moved by over 0.8 Å. Where one had, it was 0.037 eV a copy on average over 69 counts (11% of their mean change with coverage), and 0.23 at worst.", "In 54 random cases with no spin in the narrower cells, VASP's r²SCAN+rVV10 gave the changes in a copy's mean energy with coverage within 0.011 eV of this program's on average (2.4% of their mean size), and 0.05 eV at worst."], "search": "At each count the learned potential PET-MAD began 64 to 96 relaxations, of ordered and random arrangements and of changes to the lowest. Another learned potential also ranked the lowest, with short anneals. DFT relaxed up to 4 of each count, and a lower one may exist.", "reaction": "SiH4(g) → SiH* + 1.5 H2(g)", "how_to_read": "A further copy's energy is the mean for those added since the row before. Structures have z from the clean slab's highest atom. Distances between copies leave out H. Only the last listed copy vibrates, with everything else still, and it needn't be a typical one.", "clean_face_in_rev-vdW-DF2": {"sides_Å": [[10.78, 0.0], [0.0, 10.78]], "repeats_of_its_smallest_cell": 16, "work_function_eV": 5.37, "highest_atoms_Å": "Rh 1.35 1.35 -1.82; Rh 1.35 4.04 -1.82; Rh 1.35 6.74 -1.82; Rh 1.35 9.43 -1.82; Rh 4.04 1.35 -1.82; Rh 4.04 4.04 -1.82; Rh 4.04 6.74 -1.82; Rh 4.04 9.43 -1.82; Rh 6.74 1.35 -1.82; Rh 6.74 4.04 -1.82; Rh 6.74 6.74 -1.82; Rh 6.74 9.43 -1.82; Rh 9.43 1.35 -1.82; Rh 9.43 4.04 -1.82; Rh 9.43 6.74 -1.82; Rh 9.43 9.43 -1.82; Rh 0.00 0.00 0.00; Rh 0.00 2.70 0.00; Rh 0.00 5.39 0.00; Rh 0.00 8.09 0.00; Rh 2.70 0.00 0.00; Rh 2.70 2.70 0.00; Rh 2.70 5.39 0.00; Rh 2.70 8.09 0.00; Rh 5.39 0.00 0.00; Rh 5.39 2.70 0.00; Rh 5.39 5.39 0.00; Rh 5.39 8.09 0.00; Rh 8.09 0.00 0.00; Rh 8.09 2.69 0.00; Rh 8.08 5.39 0.00; Rh 8.09 8.09 0.00"}, "layers": [{"copies": 1, "per_nm²": 0.9, "each_further_copy_eV": {"rev-vdW-DF2": -2.55, "r²SCAN+rVV10": -2.79, "optB88-vdW": -2.41, "RPBE": -2.11, "range": "0.68 eV, 28% of their mean size (0.38 eV without RPBE)", "signs": "agree"}, "in_rev-vdW-DF2": {"copies_by_their_bonds": {"Si to 4 Rh": 1}, "bonds_to_the_slab_Å": {"Si–Rh": "2.39"}, "mean_bader_charge_e": 0.68, "work_function_eV": 5.34, "largest_move_of_a_slab_atom_Å": 0.05, "the_last_copy's_wavenumbers_cm-1": "244 244 322 483 486 2080", "structure_Å": "Si 9.43 4.04 1.45; H 9.43 4.04 2.95"}}, {"copies": 3, "per_nm²": 2.6, "each_further_copy_eV": {"rev-vdW-DF2": -2.62, "r²SCAN+rVV10": -2.86, "optB88-vdW": -2.47, "RPBE": -2.16, "range": "0.70 eV, 28% of their mean size (0.39 eV without RPBE)", "signs": "agree"}, "mean_of_all_copies_eV": {"rev-vdW-DF2": -2.6, "r²SCAN+rVV10": -2.84, "optB88-vdW": -2.45, "RPBE": -2.14}, "in_rev-vdW-DF2": {"copies_by_their_bonds": {"Si to 4 Rh": 3}, "bonds_to_the_slab_Å": {"Si–Rh": "2.36 to 2.41"}, "to_the_nearest_other_copy_Å": "3.83", "mean_bader_charge_e": 0.69, "work_function_eV": 5.25, "largest_move_of_a_slab_atom_Å": 0.09, "the_last_copy's_wavenumbers_cm-1": "222 262 334 494 545 2078", "structure_Å": "Si 1.36 4.06 1.47; H 1.38 4.08 2.97; Si 6.72 9.42 1.47; H 6.70 9.40 2.97; Si 9.43 1.35 1.49; H 9.43 1.35 3.00"}}, {"copies": 6, "per_nm²": 5.2, "each_further_copy_eV": {"rev-vdW-DF2": -2.72, "r²SCAN+rVV10": -2.95, "optB88-vdW": -2.56, "RPBE": -2.22, "range": "0.73 eV, 28% of their mean size (0.39 eV without RPBE)", "signs": "agree"}, "mean_of_all_copies_eV": {"rev-vdW-DF2": -2.66, "r²SCAN+rVV10": -2.89, "optB88-vdW": -2.51, "RPBE": -2.18}, "in_rev-vdW-DF2": {"copies_by_their_bonds": {"Si to 4 Rh": 6}, "bonds_to_the_slab_Å": {"Si–Rh": "2.37 to 2.42"}, "to_the_nearest_other_copy_Å": "3.81 to 3.82", "mean_bader_charge_e": 0.7, "work_function_eV": 5.1, "largest_move_of_a_slab_atom_Å": 0.09, "the_last_copy's_wavenumbers_cm-1": "235 255 339 517 542 2074", "structure_Å": "Si 6.75 9.44 1.50; H 6.77 9.46 3.00; Si 1.34 4.03 1.50; H 1.32 4.01 3.00; Si 1.34 9.44 1.50; H 1.32 9.46 3.00; Si 9.42 6.73 1.50; H 9.40 6.71 3.00; Si 4.05 1.36 1.50; H 4.07 1.38 3.00; Si 4.05 6.73 1.50; H 4.07 6.71 3.00"}}, {"copies": 9, "per_nm²": 7.7, "each_further_copy_eV": {"rev-vdW-DF2": -2.57, "r²SCAN+rVV10": -2.81, "optB88-vdW": -2.37, "RPBE": -2.08, "range": "0.73 eV, 30% of their mean size (0.44 eV without RPBE)", "signs": "agree"}, "mean_of_all_copies_eV": {"rev-vdW-DF2": -2.63, "r²SCAN+rVV10": -2.86, "optB88-vdW": -2.46, "RPBE": -2.15}, "in_rev-vdW-DF2": {"copies_by_their_bonds": {"Si to 4 Rh": 9}, "bonds_to_the_slab_Å": {"Si–Rh": "2.35 to 2.42"}, "to_the_nearest_other_copy_Å": "2.85 to 3.71", "contacts_of_bonding_length_between_copies": {"Si–Si": 4}, "mean_bader_charge_e": 0.74, "work_function_eV": 4.96, "largest_move_of_a_slab_atom_Å": 0.21, "the_last_copy's_wavenumbers_cm-1": "248 248 347 544 546 2073", "structure_Å": "Si 4.06 6.74 1.50; H 4.04 6.74 3.01; Si 1.35 4.20 1.54; H 1.35 4.23 3.04; Si 4.20 1.35 1.54; H 4.23 1.35 3.04; Si 9.27 1.35 1.54; H 9.24 1.35 3.04; Si 6.74 9.42 1.50; H 6.74 9.43 3.01; Si 9.42 6.74 1.50; H 9.43 6.74 3.01; Si 1.35 1.35 1.55; H 1.34 1.35 3.05; Si 1.35 9.27 1.54; H 1.35 9.25 3.04; Si 6.74 4.06 1.50; H 6.74 4.04 3.01"}}, {"copies": 12, "per_nm²": 10.3, "each_further_copy_eV": {"rev-vdW-DF2": -1.89, "r²SCAN+rVV10": -2.15, "optB88-vdW": -1.64, "RPBE": -1.45, "range": "0.70 eV, 39% of their mean size (0.51 eV without RPBE)", "signs": "agree"}, "mean_of_all_copies_eV": {"rev-vdW-DF2": -2.44, "r²SCAN+rVV10": -2.68, "optB88-vdW": -2.26, "RPBE": -1.97}, "in_rev-vdW-DF2": {"copies_by_their_bonds": {"Si to 4 Rh": 12}, "bonds_to_the_slab_Å": {"Si–Rh": "2.30 to 2.49"}, "to_the_nearest_other_copy_Å": "2.85", "contacts_of_bonding_length_between_copies": {"Si–Si": 16}, "mean_bader_charge_e": 0.82, "work_function_eV": 4.68, "largest_move_of_a_slab_atom_Å": 0.27, "the_last_copy's_wavenumbers_cm-1": "267 287 360 602 605 2079", "structure_Å": "Si 6.89 6.58 1.56; H 6.90 6.57 3.06; Si 9.59 9.28 1.56; H 9.60 9.27 3.07; Si 1.50 1.19 1.56; H 1.51 1.18 3.07; Si 4.20 3.89 1.56; H 4.21 3.88 3.07; Si 6.74 9.43 1.60; H 6.74 9.43 3.10; Si 9.43 1.35 1.60; H 9.43 1.35 3.10; Si 1.35 4.04 1.60; H 1.35 4.04 3.10; Si 4.04 6.74 1.60; H 4.04 6.74 3.10; Si 1.19 6.89 1.56; H 1.18 6.90 3.06; Si 3.89 9.59 1.56; H 3.88 9.60 3.07; Si 6.58 1.50 1.56; H 6.58 1.51 3.07; Si 9.28 4.20 1.56; H 9.27 4.21 3.06"}}, {"copies": 14, "per_nm²": 12.0, "each_further_copy_eV": {"rev-vdW-DF2": -0.97, "r²SCAN+rVV10": -1.25, "optB88-vdW": -0.65, "RPBE": -0.51, "range": "0.74 eV, 88% of their mean size (0.60 eV without RPBE)", "signs": "agree"}, "mean_of_all_copies_eV": {"rev-vdW-DF2": -2.23, "r²SCAN+rVV10": -2.48, "optB88-vdW": -2.03, "RPBE": -1.76}, "in_rev-vdW-DF2": {"copies_by_their_bonds": {"Si to 4 Rh": 14}, "bonds_to_the_slab_Å": {"Si–Rh": "2.31 to 2.42"}, "to_the_nearest_other_copy_Å": "2.70 to 2.86", "contacts_of_bonding_length_between_copies": {"Si–Si": 24}, "mean_bader_charge_e": 0.85, "work_function_eV": 4.45, "largest_move_of_a_slab_atom_Å": 0.26, "the_last_copy's_wavenumbers_cm-1": "276 341 355 616 657 2095", "structure_Å": "Si 1.35 3.88 1.59; H 1.35 3.90 3.09; Si 9.43 9.43 1.56; H 9.43 9.43 3.06; Si 4.04 9.43 1.56; H 4.04 9.43 3.06; Si 6.74 1.35 1.66; H 6.74 1.35 3.16; Si 1.35 6.74 1.66; H 1.35 6.74 3.16; Si 9.43 4.04 1.56; H 9.43 4.04 3.06; Si 4.04 4.04 1.56; H 4.04 4.04 3.06; Si 3.88 1.35 1.59; H 3.90 1.35 3.09; Si 1.35 9.59 1.59; H 1.35 9.57 3.09; Si 6.74 9.27 1.59; H 6.74 9.29 3.09; Si 9.27 6.74 1.59; H 9.29 6.74 3.09; Si 9.59 1.35 1.59; H 9.57 1.35 3.09; Si 4.20 6.74 1.59; H 4.18 6.74 3.09; Si 6.74 4.20 1.59; H 6.74 4.18 3.09"}}, {"copies": 16, "per_nm²": 13.8, "each_further_copy_eV": {"rev-vdW-DF2": -0.43, "r²SCAN+rVV10": -0.67, "optB88-vdW": -0.1, "RPBE": 0.05, "range": "0.72 eV, 230% of their mean size (0.57 eV without RPBE)", "signs": "differ, but only by RPBE's"}, "mean_of_all_copies_eV": {"rev-vdW-DF2": -2.01, "r²SCAN+rVV10": -2.25, "optB88-vdW": -1.79, "RPBE": -1.54}, "in_rev-vdW-DF2": {"copies_by_their_bonds": {"Si to 4 Rh": 16}, "bonds_to_the_slab_Å": {"Si–Rh": "2.35"}, "to_the_nearest_other_copy_Å": "2.69 to 2.70", "contacts_of_bonding_length_between_copies": {"Si–Si": 32}, "mean_bader_charge_e": 0.86, "work_function_eV": 4.18, "largest_move_of_a_slab_atom_Å": 0.23, "the_last_copy's_wavenumbers_cm-1": "339 343 344 655 657 2120", "structure_Å": "Si 1.35 9.43 1.61; H 1.35 9.43 3.10; Si 6.74 9.43 1.61; H 6.74 9.43 3.10; Si 4.04 1.35 1.61; H 4.04 1.35 3.10; Si 9.43 1.35 1.61; H 9.43 1.35 3.10; Si 6.74 4.04 1.61; H 6.74 4.04 3.10; Si 1.35 4.04 1.61; H 1.35 4.04 3.10; Si 9.43 9.43 1.61; H 9.43 9.43 3.10; Si 4.04 9.43 1.61; H 4.04 9.43 3.10; Si 4.04 6.74 1.61; H 4.04 6.74 3.10; Si 9.43 6.74 1.61; H 9.43 6.74 3.10; Si 1.35 6.74 1.61; H 1.35 6.74 3.10; Si 6.74 6.74 1.61; H 6.74 6.74 3.10; Si 6.74 1.35 1.61; H 6.74 1.35 3.10; Si 1.35 1.35 1.61; H 1.35 1.35 3.10; Si 4.04 4.04 1.61; H 4.04 4.04 3.10; Si 9.43 4.04 1.61; H 9.43 4.04 3.10"}}, {"copies": 17, "per_nm²": 14.6, "each_further_copy_eV": {"rev-vdW-DF2": 3.52, "r²SCAN+rVV10": 3.84, "optB88-vdW": 3.51, "RPBE": 3.84, "range": "0.33 eV, 9% of their mean size (0.33 eV without RPBE)", "signs": "agree"}, "mean_of_all_copies_eV": {"rev-vdW-DF2": -1.68, "r²SCAN+rVV10": -1.9, "optB88-vdW": -1.47, "RPBE": -1.22}, "in_rev-vdW-DF2": {"copies_by_their_bonds": {"Si to 4 Rh": 15, "Si to 1 Rh": 2}, "bonds_to_the_slab_Å": {"Si–Rh": "2.31 to 2.46"}, "to_the_nearest_other_copy_Å": "2.18 to 2.70", "contacts_of_bonding_length_between_copies": {"Si–Si": 33}, "work_function_eV": 4.18, "largest_move_of_a_slab_atom_Å": 0.57, "the_last_copy_is_bonded": "Si to 4 Rh", "the_last_copy's_wavenumbers_cm-1": "324 354 357 663 667 2103", "structure_Å": "Si 2.12 8.66 2.92; H 2.70 8.08 4.17; Si 0.58 10.20 2.92; H 0.00 10.78 4.17; Si 9.40 9.29 1.65; H 9.05 9.20 3.11; Si 6.74 9.43 1.57; H 6.74 9.43 3.06; Si 9.44 4.02 1.57; H 9.43 4.06 3.06; Si 6.74 4.04 1.58; H 6.74 4.04 3.08; Si 4.03 4.06 1.57; H 4.04 4.02 3.06; Si 1.35 4.04 1.57; H 1.35 4.04 3.06; Si 6.72 6.75 1.57; H 6.76 6.74 3.06; Si 4.06 6.72 1.61; H 4.15 6.63 3.10; Si 1.20 6.70 1.64; H 1.12 6.36 3.11; Si 9.41 6.72 1.54; H 9.37 6.67 3.04; Si 6.76 1.34 1.57; H 6.72 1.35 3.06; Si 4.08 9.58 1.64; H 4.42 9.66 3.11; Si 1.49 1.38 1.64; H 1.58 1.73 3.11; Si 9.42 1.36 1.61; H 9.33 1.45 3.10; Si 4.06 1.37 1.54; H 4.11 1.41 3.04"}}], "denser_layers": "With 18 copies DFT's relaxations left no such layer: a copy broke up (2 starts). Beyond 16 in the cell further copies bind over 3.5 eV more weakly than a lone one in rev-vdW-DF2, so those rows are forced packings. A real layer may saturate well before that.", "unevenness": "In rev-vdW-DF2 these counts lie above patches of a thinner and a denser layer: 3 (0.18 eV a cell). Either the copies gather into islands, or the cell or the search missed a lower arrangement.", "whether_the_methods_agree_on_further_copies": {"margin_eV": 0.05, "on_each_member's_sign": {"agree": 7, "disagree": 1}, "on_each_pair's_order": {"agree": 27, "disagree": 0, "too_close_to_tell": 1}}, "run_times": ["a search for a fragment's layers with the learned potential PET-MAD (118 atoms): 3,218 s on 16 vCPUs (AMD EPYC).", "anneals by molecular dynamics, and relaxations with a learned potential, and not DFT, 10 runs (82 to 118 atoms): 96 to 184 s each on one shared H100.", "relaxations with a learned potential, and not DFT, 10 runs (82 to 118 atoms): 1 to 4 s each on one shared H100.", "rev-vdW-DF2 relaxation of a slab in our DFT code, 31 runs (80 to 118 atoms): 54 to 969 s each on 16 vCPUs (AMD EPYC, Intel Xeon).", "rev-vdW-DF2 single point on a slab in our DFT code, with a search for lower electronic states, 10 runs (80 to 114 atoms): 36 to 1,557 s each on 16 vCPUs (AMD EPYC, Intel Xeon).", "r²SCAN+rVV10 single point on a slab in our DFT code, with a search for lower electronic states, 9 runs (80 to 114 atoms): 157 to 487 s each on 16 vCPUs (AMD EPYC, Intel Xeon).", "optB88-vdW single point on a slab in our DFT code, with a search for lower electronic states, 9 runs (80 to 114 atoms): 62 to 205 s each on 16 vCPUs (AMD EPYC, Intel Xeon).", "RPBE single point on a slab in our DFT code, with a search for lower electronic states, 9 runs (80 to 114 atoms): 40 to 153 s each on 16 vCPUs (AMD EPYC, Intel Xeon).", "rev-vdW-DF2 force constants of an adsorbate by finite differences in our DFT code, 8 runs (82 to 114 atoms): 242 to 543 s each on 16 vCPUs (AMD EPYC, Intel Xeon)."]}